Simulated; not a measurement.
{"formula": "TlV2O4(IO3)3", "space_group": "Ima2", "property": "orbital make-up of the electronic states", "method": {"name": "r²SCAN, with Löwdin's projections of the states", "program": "our DFT code", "known_error": "In our tests on 61 crystals, our DFT code and VASP agreed within 0.05 eV on a centre and 1 point on a share nine times in ten, but another choice of orbitals often changes a share by 10 to 60% of itself, and typically moves a centre by 0.1 eV, or by 0.3 for an early metal's d and 0.7 for a metal's p."}, "notes": ["Our DFT code projects the states on free atoms' orbitals, made orthogonal by Löwdin's method, and our own script averages over energy, so counts and shares are approximate.", "A shell's centre is the mean energy of the middle 80% of its filled states, over all its element's atoms, and its marks are the means around their 10% and 90% points. Its count includes its share of the bonds, so a formally empty shell has one too.", "What a shell has below the lowest energy that is counted, as in the 2s bands of N, O and F, is left out, so its count can be short.", "Energies are from the valence-band top, and states are counted down to −12 eV, or −17 for Tl 6s. A shell may have gaps between its marks, so its centre is a mean and needn't be a level. Weight in a distant band can pull a mark far out, and the centre too.", "The shares of the highest filled and the lowest empty state are means over any states that are degenerate with them. Those within 0.3 eV can differ, since a flatter band nearby can outweigh that state.", "The rest of the states lies in shells that aren't named, such as most elements' outer s, or in no orbital, as between the atoms. Most metals' empty p shells aren't projected on, so their neighbours' counts and shares take in part of that weight.", "These states are calculated without spin–orbit coupling, which would split I 5p and Tl 6p.", "The remaining notes are on the crystal's structure and ground state.", "The gap in r²SCAN is typically 20 to 30% too narrow, by our tests."], "values": {"filled_shells": {"Tl 6s": {"electrons_per_atom": 1.9, "centre_eV": -2.27, "lower_mark_eV": -4.5, "upper_mark_eV": -0.4}, "Tl 6p": {"electrons_per_atom": 0.4, "centre_eV": -2.85, "lower_mark_eV": -5.5, "upper_mark_eV": -1.0}, "V 3d": {"electrons_per_atom": 2.9, "centre_eV": -3.55, "lower_mark_eV": -5.6, "upper_mark_eV": -1.6}, "I 5p": {"electrons_per_atom": 2.2, "centre_eV": -5.18, "lower_mark_eV": -7.1, "upper_mark_eV": -1.9}, "O 2p": {"electrons_per_atom": 4.8, "centre_eV": -2.54, "lower_mark_eV": -5.7, "upper_mark_eV": -0.7}}, "shares_within_0.3_eV_of_the_valence_band_top_percent": {"O 2p": 76, "Tl 6s": 6, "I 5p": 5, "V 3d": 2, "the rest": 10}, "shares_within_0.3_eV_of_the_conduction_band_bottom_percent": {"V 3d": 78, "O 2p": 17, "I 5p": 3, "the rest": 2}, "shares_of_the_highest_filled_state_percent": {"O 2p": 79, "I 5p": 6, "V 3d": 2, "the rest": 13}, "shares_of_the_lowest_empty_state_percent": {"V 3d": 75, "O 2p": 15, "I 5p": 7, "the rest": 3}}, "structure": {"cell": {"a": 13.827, "b": 10.338, "c": 8.085}, "sites": [["Tl", "4b", 0.25, 0.1049, 0.0097], ["V", "8c", 0.1291, 0.0168, 0.4728], ["I", "4b", 0.25, 0.7239, 0.2197], ["I", "8c", 0.0105, 0.2464, 0.2427], ["O", "4a", 0, 0, 0.5155], ["O", "4b", 0.25, 0.5173, 0.8913], ["O", "4b", 0.25, 0.6577, 0.4249], ["O", "8c", 0.0335, 0.1608, 0.9254], ["O", "8c", 0.0974, 0.6548, 0.8027], ["O", "8c", 0.1021, 0.1149, 0.2722], ["O", "8c", 0.1528, 0.1358, 0.5945], ["O", "8c", 0.1496, 0.6219, 0.1385]], "relaxed_in": "r²SCAN", "starting_structure": "a measured one from the Crystallography Open Database"}, "ground_state": {"method": "r²SCAN", "program": "our DFT code", "energy_above_hull_meV_per_atom": 6, "magnetic_order": "none"}, "run_times": {"this_property": ["Our DFT code, r²SCAN single point with density of states (38 atoms, 4×4×4 k-mesh, 9×9×9 k-mesh for the density of states): 4.5 min on 16 vCPUs (AMD EPYC)."]}}